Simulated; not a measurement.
{"formula": "Zr4O5N2", "space_group": "I4cm", "property": "refractive index and optical absorption", "method": {"name": "r²SCAN by independent particles, moved to HSE06's gap, without excitons, local fields, phonons or spin–orbit coupling", "program": "dft", "known_error": "In our tests on 54 crystals with direct gaps over 1.2 eV, it missed the refractive index measured below the gap by 3% on average, while Abbe numbers were about a quarter too high, and absorption near the edge was often only half the measured."}, "notes": ["The onsets share the error of HSE06's gap. In our tests on 150 semiconductors to which it gave 1 to 4 eV, HSE06 missed the measured gap by 0.3 eV on average, and was up to about 1 eV too narrow in ionic ones.", "The remaining notes are on the crystal's structure and ground state.", "The gap in r²SCAN is typically 20 to 30% too narrow, by our tests."], "caution": "The crystal's structure or ground state is in some doubt; see the notes after the results.", "structure": {"cell": {"a": 10.21, "c": 10.089}, "sites": [["Zr", "4a", 0, 0, 0], ["Zr", "4b", 0.5, 0, 0.0346], ["Zr", "8c", 0.229, 0.729, 0.0233], ["Zr", "16d", 0.0297, 0.2443, 0.2508], ["O", "8c", 0.122, 0.622, 0.1802], ["O", "16d", 0.1036, 0.137, 0.6262], ["O", "16d", 0.1169, 0.1495, 0.8808], ["N", "8c", 0.1105, 0.6105, 0.8914], ["N", "8c", 0.1365, 0.6365, 0.6127]], "relaxed_in": "r²SCAN", "starting_structure": "a calculated one from the Materials Project"}, "values": {"refractive_index_at_long_wavelengths": 2.35, "electronic_permittivity": 5.53, "refractive_index_at_589_nm": 2.43, "birefringence_at_long_wavelengths": 0.004, "birefringence_at_589_nm": 0.001, "abbe_number": 25, "onset_of_direct_absorption_at_1_per_μm_eV": 4.07, "onset_above_band_gap_eV": 0.48, "onset_of_direct_absorption_at_10_per_μm_eV": 4.43, "direct_absorption_at_589_nm_per_μm": 0, "efficiency_of_an_ideal_solar_cell_0.5_μm_thick_by_direct_absorption_percent": 0.0}, "ground_state": {"method": "r²SCAN", "program": "dft", "energy_above_hull_meV_per_atom": 1, "magnetic_order": "none"}, "notes_on_the_results": {"notes": ["Every transition is moved up by 0.84 eV, which makes the least direct gap 3.75 eV, as in HSE06. The band gap in HSE06 is 3.59 eV, and without phonons nothing is absorbed between the two.", "The transition across r²SCAN's least direct gap, at Γ, is forbidden or nearly so: its Kane energy 2|p|²/m is under 0.01 eV. The first transition at that point whose mean Kane energy is 1 eV or more lies 0.69 eV higher.", "Direct absorption that is under 1 per μm, but can still matter in a thick piece, begins at the least direct gap of 3.75 eV.", "The polarisations' onsets lie close together: their spread, from where one reaches 1 per μm to where all do, is 0.04 eV.", "Up to 11 eV, the mean ε₂, smoothed, has a peak of 8.7 at 9.9 eV.", "The remaining notes are on the crystal's structure and ground state.", "Learned potentials relaxed some other structures of this formula and put them higher, and DFT didn't calculate them, so one may still be lower."]}, "run_times": {"this_property": ["HSE06 single point with band energies (44 atoms, 3×3×3 k-mesh, bands at 5 k-points): 73 s on 32 vCPUs (AMD EPYC).", "r²SCAN single point with independent-particle optics (44 atoms, 32 k-points, 199 empty bands): 8.6 min on 16 vCPUs (AMD EPYC).", "r²SCAN single point with independent-particle optics (44 atoms, 32 k-points, 1 k-point for the optics, 146 empty bands): 67 s on 4 vCPUs (AMD EPYC).", "Together these used 3.0 vCPU-hours."]}}